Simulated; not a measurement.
{"formula": "TaV2AuN", "space_group": "P4/mmm", "property": "altermagnetism and spin splitting", "method": {"name": "r²SCAN", "program": "dft", "known_error": "Its classing of a given order agreed with a second analysis for all 137 antiferromagnets in our tests, so it is as sure as the calculated order and structure."}, "notes": ["In the calculated order, spins are opposed in half of the V–V pairs at 2.85 Å and in all at 4.04 Å. The real crystal's pattern can be another.", "The values leave out spin–orbit coupling.", "The remaining notes are on the crystal's structure and ground state.", "r²SCAN can give a metal moments that are too large, or that the real one lacks, and can choose the wrong order."], "caution": "The crystal's structure or ground state is in some doubt; see the notes after the results.", "structure": {"cell": {"a": 4.038, "c": 4.197}, "sites": [["Ta", "1a", 0, 0, 0], ["V", "2e", 0, 0.5, 0.5], ["Au", "1c", 0.5, 0.5, 0], ["N", "1b", 0, 0, 0.5]], "relaxed_in": "r²SCAN", "starting_structure": "a calculated one from the Alexandria database"}, "values": {"is_altermagnet": false, "largest_spin_moment_within_a_sphere_μB": 1.41, "best_other_order_less_best_altermagnet_meV_per_magnetic_atom": -56}, "ground_state": {"method": "r²SCAN", "program": "dft", "energy_above_hull_meV_per_atom": 20, "magnetic_order": "antiferromagnetic"}, "notes_on_the_results": {"notes": ["It isn't an altermagnet, since a translation takes one spin's atoms to the other's, which makes the two spins' bands the same at every k-point. Of the orders that were searched, the best altermagnet lies 56 meV per V higher. That compares the best order of each sort on the structure and k-points of the search's rougher runs, and so leaves out what each gains by relaxing.", "The remaining notes are on the crystal's structure and ground state.", "In its magnetic order, a distortion strains the crystal by up to 0.7%, which is averaged out in the structure that is given."]}}